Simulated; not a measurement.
{"formula": "CaMgP2O7", "space_group": "P-1", "property": "point defect", "of": {"defect": "Ca vacancy"}, "method": {"name": "HSE06 supercell at one k-point, with the atoms held where r²SCAN left them after a search in PBEsol, and corrected for its size", "program": "VASP 6.6.1, with our DFT code for the band gap and the permittivities, and pydefect 0.10.1 for the correction", "known_error": "This sort of defect wasn't checked systematically, but donors' levels deeper than 0.1 eV were 0.3 eV from measured ones on average, and anion vacancies' 0.5 eV; it binds localised holes less deeply than our study in r²SCAN, by up to 2 eV in the widest gaps."}, "notes": ["Charges from +4 to −2 were calculated, in a supercell of 88 atoms whose images lie 9.5 Å apart. There, at one mean-value k-point, away from Γ, VASP relaxed 58 defect structures with PBEsol, and then, with r²SCAN, the best at each charge that the defect held. A relaxation stops, often at its first step in the second functional, once it is predicted to gain under 4 meV more in the first or 8 meV in the second, and that gain is counted. One that runs out of steps may have up to 50 meV left. The size correction (after Kumagai and Oba) uses a static permittivity of 6.8 to 10.7 by axis.", "Only the nearest neighbours are listed, so longer bonds may be left out.", "The remaining notes are on the crystal's structure and ground state.", "The gap in r²SCAN is typically 20 to 30% too narrow, by our tests."], "caution": "Some of these results are doubtful; see the notes after them.", "structure": {"cell": {"a": 6.437, "b": 6.531, "c": 6.622, "alpha": 66.14, "beta": 87.03, "gamma": 82.52}, "sites": [["Ca", "2i", 0.14, 0.2313, 0.3203], ["Mg", "2i", 0.3512, 0.4017, 0.7251], ["P", "2i", 0.142, 0.7307, 0.2493], ["P", "2i", 0.3709, 0.8615, 0.8276], ["O", "2i", 0.029, 0.3949, 0.7828], ["O", "2i", 0.066, 0.8838, 0.3631], ["O", "2i", 0.2195, 0.8947, 0.0169], ["O", "2i", 0.2716, 0.7066, 0.7534], ["O", "2i", 0.3283, 0.5542, 0.3646], ["O", "2i", 0.3743, 0.1023, 0.6575], ["O", "2i", 0.4158, 0.244, 0.063]], "relaxed_in": "r²SCAN", "starting_structure": "a guess, made by putting other elements into another crystal's structure, and relaxing or resizing it with learned potentials"}, "values": {"host_band_gap_eV": 7.22, "stable_charges": [2, 0, -1, -2], "further_charges_may_be_stable": true, "transition_levels": [{"charges": "+2/0", "above_valence_band_eV": 0.7, "below_conduction_band_eV": 6.51}, {"charges": "0/-1", "above_valence_band_eV": 0.99, "below_conduction_band_eV": 6.23}, {"charges": "-1/-2", "above_valence_band_eV": 1.25, "below_conduction_band_eV": 5.97}]}, "ground_state": {"method": "r²SCAN", "program": "our DFT code", "energy_above_hull_meV_per_atom": 0, "magnetic_order": "none"}, "notes_on_the_results": {"notes": ["VASP then ran HSE06 on five of the defect's structures and on the perfect cell, with the atoms held. Those are the states that were stable in r²SCAN or might become so, and the hybrid hasn't tested any other charge. The valence-band top is the perfect cell's highest level, moved by r²SCAN's step from its k-point to the true top, and the gap of 7.2 eV is HSE06's by our DFT code.", "As the Fermi level rises through the gap, the defect's charge goes from +2 to 0, then −1, then −2. (+2/0) lies 0.70 eV above the valence-band top and 6.51 eV below the conduction-band bottom. It takes more than one electron at once, but there the charge +1 lies 0.01 eV higher, so near that a negative U isn't shown. (0/−1) lies 0.99 eV above the valence-band top and 6.23 eV below the conduction-band bottom. (−1/−2) lies 1.25 eV above the valence-band top and 5.97 eV below the conduction-band bottom.", "Counting from the valence-band top, the study from r²SCAN's energies, in the same gap, has (+2/−1) unsettled at 0.36 eV; (−1/−2) at 2.38 eV. That study's energy at a charge of −1 isn't plain r²SCAN's, whose self-interaction tends to spread a carrier. The trapped hole's energy is taken from its orbital, as calculated in the same structure without that carrier. Not all of that study's levels are settled.", "At a charge of −2, its 7 nearest O (at first 2.28 to 2.68 Å away) move by up to 0.2 Å outwards. At a charge of −1, with one unpaired electron and 85% of the atoms' spin on two O, its 7 nearest O (at first 2.28 to 2.68 Å away) move by up to 0.3 Å outwards. At a charge of 0, its 7 nearest O (at first 2.28 to 2.68 Å away) move by up to 0.2 Å outwards and 0.4 Å inwards, and two O have formed a bond of 1.52 Å. At a charge of +2, one O atom nearby moves 2.3 Å, into the empty site, and then has 2 O at 1.44 to 1.51 Å, while one other O atom moves 1.2 Å.", "At a charge of 0, HSE06 leaves a force of 1.3 eV/Å, net of any in the perfect cell, on an atom, so that state might gain up to some tenths of an eV by relaxing. With self-interaction taken out, the study in r²SCAN traps a hole 2.38 eV from the valence-band top, at a charge of −1. Methods can differ by half an eV or more on such a carrier, even on one structure.", "At a charge of +4, +2 and 0 at least one starting structure didn't settle, or rearranged the whole cell, and is left out. At a charge of 0 or above, the vacancy's holes can bond the anions around it in many ways. So further starting structures brought those anions together, or moved one towards the empty site. The most promising new structures, if any, were also relaxed in r²SCAN, and count where it finds them clearly lower. A still lower one isn't ruled out.", "The study in r²SCAN has these doubts, which the hybrid hasn't tested. With the Fermi level at the valence-band top, Mg on Ca's site and a distant vacancy of Mg together cost 1.1 eV less, so there this vacancy may turn into such a pair.", "HSE06 often makes so wide a gap too narrow, by a few tenths of an eV or, in the widest, by over 2 eV, so levels may lie further from one edge or both than is given, and one just inside the true gap may be missed."]}, "run_times": {"this_property": ["Our DFT code, r²SCAN single point (22 atoms, 48 k-points): 14 s on 4 vCPUs (AMD EPYC).", "Our DFT code, HSE06 single point with band energies (22 atoms, 3×3×3 k-mesh, bands at 1 k-point): 82 s on 16 vCPUs (AMD EPYC).", "Our DFT code, r²SCAN single point with band energies (22 atoms, 80 k-points, bands at 4 k-points): 12 s on 16 vCPUs (AMD EPYC).", "Our DFT code, r²SCAN DFPT Γ-point phonons, permittivity and Born charges with their ground state (22 atoms, 48 k-points, further k-points of its own for the field's response): 58 s on 16 vCPUs (AMD EPYC).", "pydefect, finite-size charge corrections, 55 runs: 2 to 5 s each on 4 vCPUs, summing to 2.2 min.", "Its runs, timed or not, include those on the perfect crystal, and the semilocal search for the defect's structures."]}}